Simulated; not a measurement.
{"material": "amorphous Si₇₄H₂₀N₆ at 2.265 g/cm³", "family": "covalent amorphous films", "design": {"base": "Si", "second": "H", "second_percent": 20, "third": "N", "third_percent": 6, "fourth": null, "fourth_percent": 0, "packing": 99}, "nominal_atomic_percent": {"H": 20.0, "N": 6.0, "Si": 74.0}, "method": "One cell of this glass, which learned potentials quenched from the melt and DFT then relaxed. One cell's values scatter about the glass's. Springs hindered gas molecules from forming while it was hot, and where there is Si they also hinder any O from bonding to C or H. The density is an input. So fast a quench leaves far more dangling bonds than a real film has, and the composition may really crystallise or unmix. VASP then calculated the cells in r²SCAN+rVV10 at one k-point, without spin. A cell counts as relaxed if no force is over 0.15 eV/Å. A learned potential proposes how the ions follow a strain or a field, and directions in which it slides are pinned. That can leave one cell's modulus a fifth too high. The moduli are Voigt's averages, an upper bound. Neighbours are counted within 0.4 Å of the sum of their covalent radii but not across four-membered rings, and their means are over the atoms other than hydrogen. The mean bond length averages each kind of bond's median, and leaves out bonds to hydrogen. The formation energy is from the elements' crystals and molecules, whose runs had their own cutoff and k-meshes, with no correction. The electrons' responses are plain r²SCAN's. The spectrum is of independent electrons on a finer mesh, with the empty bands raised by HSE06's shift. The index is at 633 nm, from ε∞ in a finite field, with that spectrum's dispersion. A defect's absorption can pull a cell's index below √ε∞.", "check_against_measurements": {"summary": "Against measurements on deposited films, at their measured densities, this method's mean error, and its root-mean-square error in a change, were: Young's modulus 15% high and 31% (9 cases, and 4 with no value); index 31% high and 76% (10 cases, and 7 with no value); dielectric constant κ 4% low and 23% (13 cases, and 1 with no value). Over amorphous materials of all sorts, they were 1% high and 2% for 50 bond lengths, and 1% high and 13% for 53 coordination numbers. The index did no better than predicting no change. No formation energy or thermal conductivity was compared.", "properties": {"Young's modulus": {"bar": "missed, with an error in a change of 31%, against a bar of 22% and 143% for predicting no change", "least_change_taken_as_resolved": "37%"}, "dielectric constant κ": {"bar": "missed, with an error in a change of 23%, against a bar of 15% and 40% for predicting no change", "least_change_taken_as_resolved": "27%"}, "mean bond length": {"bar": "missed, with an error in a change of 2.7% among films, against a bar of 2% and 22% for predicting no change", "least_change_taken_as_resolved": "4%"}, "mean coordination number": {"bar": "missed, with an error in a change of 13% (15% among films), against a bar of 10% and 69% for predicting no change", "least_change_taken_as_resolved": "17%"}}, "failed": {"refractive index": "an error in a change of 76%, against a bar of 3.5% and 18% for predicting no change"}}, "atoms_in_the_cell": {"H": 23, "N": 7, "Si": 85}, "density_g_per_cm3": 2.265, "youngs_modulus_gpa": 84.358, "mean_coordination": 3.902, "mean_bond_length_angstrom": 2.282, "formation_energy_ev_per_atom": 0.143, "pressure_gpa": 1.836, "bulk_modulus_gpa": 62.304, "shear_modulus_gpa": 33.099, "hse06_gap_between_levels_at_gamma_ev": 0.436, "failures": ["It gave no response to a field. Its gap in r²SCAN is under 0.25 eV, which is too narrow for a finite field."], "structure_from_the_learned_potential": {"cubic_cell_side_angstrom": 12.252, "positions_angstrom": {"H": [[7.12, 7.254, 10.113], [4.987, 6.834, 0.094], [5.531, 8.126, 7.953], [3.739, 3.637, 3.73], [1.097, 6.522, 3.874], [1.116, 5.855, 6.006], [5.361, 4.389, 4.906], [1.393, 8.501, 6.542], [3.886, 5.681, 3.969], [1.578, 3.641, 6.772], [5.497, 8.289, 10.993], [6.038, 5.212, 7.54], [2.679, 7.293, 4.985], [4.349, 7.053, 9.402], [6.865, 9.372, 9.434], [9.276, 4.055, 9.529], [0.198, 6.999, 7.778], [5.952, 6.992, 6.168], [9.235, 3.722, 7.177], [3.831, 5.208, 6.68], [8.253, 7.004, 7.067], [2.192, 7.789, 8.02], [7.706, 5.472, 8.706]], "N": [[3.773, 7.716, 2.588], [6.137, 3.783, 4.659], [6.844, 1.175, 5.383], [11.819, 8.551, 4.718], [5.604, 1.706, 2.796], [9.468, 8.134, 3.431], [11.531, 4.574, 8.234]], "Si": [[1.871, 8.142, 9.427], [0.947, 6.262, 0.361], [4.426, 9.109, 1.734], [9.34, 2.093, 11.788], [11.041, 5.592, 11.948], [1.331, 4.32, 1.671], [5.666, 11.053, 7.013], [5.691, 2.097, 4.487], [1.785, 1.568, 4.393], [8.833, 0.692, 7.491], [2.461, 10.374, 4.645], [9.2, 0.453, 2.972], [9.589, 2.383, 1.793], [11.643, 10.587, 7.488], [9.183, 5.881, 1.073], [2.378, 12.031, 2.891], [10.093, 8.636, 4.955], [0.591, 9.473, 5.756], [5.989, 0.424, 10.596], [0.163, 9.776, 9.525], [11.361, 3.357, 11.373], [4.689, 0.281, 2.326], [11.283, 11.843, 3.62], [9.262, 10.684, 7.815], [8.763, 10.457, 5.557], [6.972, 2.302, 11.614], [0.752, 8.425, 1.4], [0.994, 11.808, 10.488], [5.609, 9.432, 8.651], [9.156, 9.116, 2.016], [6.011, 8.902, 12.234], [8.041, 6.097, 10.003], [3.717, 1.509, 5.692], [10.114, 0.215, 10.768], [7.179, 10.929, 11.768], [2.381, 10.134, 1.328], [3.98, 5.658, 9.781], [5.854, 10.619, 2.956], [4.665, 2.358, 7.66], [1.016, 2.48, 0.271], [11.321, 3.525, 4.833], [4.054, 4.21, 1.068], [11.722, 11.792, 0.087], [3.508, 11.549, 6.381], [7.889, 11.083, 1.85], [4.358, 0.484, 0.007], [2.788, 11.569, 8.611], [11.086, 9.557, 0.678], [3.576, 8.242, 4.277], [7.451, 4.718, 3.976], [8.472, 0.63, 5.151], [2.259, 3.721, 3.723], [11.664, 3.125, 2.538], [0.052, 7.474, 3.428], [10.102, 3.591, 8.38], [4.681, 4.67, 7.782], [11.19, 6.291, 8.094], [6.538, 0.991, 7.137], [9.602, 6.842, 6.455], [2.922, 11.057, 11.566], [3.214, 2.449, 11.662], [6.545, 10.032, 5.125], [10.169, 6.536, 3.093], [6.641, 6.728, 3.138], [4.444, 6.092, 2.642], [5.94, 2.846, 1.504], [8.919, 10.541, 10.182], [11.863, 1.26, 5.225], [1.287, 1.614, 9.124], [10.567, 9.032, 10.739], [5.795, 7.886, 4.991], [3.648, 1.369, 9.475], [0.301, 0.823, 1.902], [5.122, 5.467, 11.766], [1.089, 4.427, 5.609], [10.248, 6.826, 10.147], [10.59, 1.399, 8.783], [3.597, 9.709, 9.796], [7.611, 7.621, 1.143], [0.02, 0.591, 7.412], [1.715, 5.923, 10.369], [7.256, 4.634, 11.663], [7.979, 4.009, 1.838], [9.562, 5.098, 4.884], [0.393, 3.976, 9.48]]}}, "structure_relaxed_by_dft": {"cubic_cell_side_angstrom": 12.252, "positions_angstrom": {"H": [[7.106, 7.294, 10.173], [4.938, 6.874, 0.056], [5.637, 8.094, 7.941], [3.725, 3.678, 3.777], [1.026, 6.493, 3.88], [1.049, 5.913, 6.048], [5.36, 4.368, 4.981], [1.371, 8.458, 6.51], [3.903, 5.696, 3.966], [1.576, 3.703, 6.852], [5.5, 8.317, 10.99], [6.073, 5.195, 7.528], [2.606, 7.263, 4.935], [4.401, 7.03, 9.382], [6.873, 9.45, 9.476], [9.2, 4.004, 9.536], [0.168, 6.998, 7.753], [5.89, 6.952, 6.152], [9.199, 3.707, 7.17], [3.835, 5.211, 6.695], [8.223, 6.934, 7.064], [2.238, 7.778, 7.939], [7.686, 5.524, 8.705]], "N": [[3.747, 7.715, 2.54], [6.129, 3.788, 4.654], [6.866, 1.167, 5.379], [11.76, 8.555, 4.702], [5.622, 1.696, 2.795], [9.424, 8.124, 3.418], [11.49, 4.55, 8.248]], "Si": [[1.878, 8.109, 9.347], [0.943, 6.306, 0.331], [4.434, 9.137, 1.736], [9.351, 2.096, 11.839], [11.022, 5.63, 11.949], [1.347, 4.433, 1.73], [5.62, 11.073, 7.073], [5.72, 2.091, 4.485], [1.794, 1.601, 4.403], [8.872, 0.616, 7.481], [2.43, 10.343, 4.601], [9.224, 0.45, 2.982], [9.617, 2.399, 1.83], [11.663, 10.582, 7.481], [9.128, 5.902, 1.021], [2.383, 12.038, 2.902], [10.028, 8.618, 4.952], [0.569, 9.444, 5.739], [6.078, 0.42, 10.534], [0.216, 9.782, 9.52], [11.345, 3.392, 11.43], [4.705, 0.255, 2.333], [11.337, 11.853, 3.582], [9.281, 10.609, 7.861], [8.704, 10.423, 5.607], [6.988, 2.283, 11.659], [0.792, 8.449, 1.414], [0.986, 11.84, 10.534], [5.635, 9.394, 8.665], [9.161, 9.124, 1.999], [6.005, 8.938, 12.23], [8.029, 6.142, 10.007], [3.745, 1.54, 5.665], [10.119, 0.234, 10.765], [7.218, 10.948, 11.779], [2.396, 10.189, 1.298], [4.013, 5.642, 9.773], [5.872, 10.609, 2.977], [4.689, 2.339, 7.655], [1.009, 2.567, 0.381], [11.356, 3.527, 4.823], [4.072, 4.2, 1.076], [11.712, 11.78, 0.091], [3.485, 11.563, 6.271], [7.912, 11.084, 1.869], [4.457, 0.432, 12.246], [3.097, 11.549, 8.534], [11.107, 9.54, 0.692], [3.52, 8.205, 4.246], [7.426, 4.737, 3.976], [8.488, 0.562, 5.151], [2.247, 3.781, 3.791], [11.664, 3.235, 2.511], [0.026, 7.478, 3.41], [10.047, 3.571, 8.389], [4.712, 4.653, 7.772], [11.168, 6.275, 8.073], [6.566, 0.966, 7.143], [9.569, 6.813, 6.434], [2.955, 11.06, 11.514], [3.22, 2.366, 11.749], [6.483, 10.011, 5.173], [10.142, 6.523, 3.07], [6.62, 6.747, 3.141], [4.438, 6.085, 2.623], [5.939, 2.819, 1.489], [8.97, 10.513, 10.227], [11.867, 1.255, 5.21], [1.293, 1.617, 9.078], [10.636, 9.021, 10.748], [5.723, 7.875, 5.0], [3.611, 1.418, 9.455], [0.271, 0.844, 1.891], [5.115, 5.485, 11.79], [1.071, 4.474, 5.679], [10.245, 6.841, 10.12], [10.585, 1.389, 8.776], [3.616, 9.634, 9.789], [7.58, 7.653, 1.154], [0.006, 0.595, 7.394], [1.728, 5.904, 10.329], [7.252, 4.64, 11.643], [7.969, 3.991, 1.856], [9.567, 5.075, 4.844], [0.348, 3.943, 9.503]]}}, "run_times": ["melt and quenches on learned NEPs in LAMMPS, and an anneal on PET-MAD-S 1.6, 6 runs (115 to 116 atoms): 2,722 to 6,057 s each on 4 vCPUs (AMD EPYC, Intel Xeon).", "r²SCAN+rVV10 relaxation in VASP, 6 runs (115 to 116 atoms): 495 to 3,394 s each on 16 vCPUs (AMD EPYC, Intel Xeon).", "r²SCAN response to a field in VASP, with no result, 2 runs: 101 to 151 s each on 16 vCPUs (AMD EPYC).", "r²SCAN+rVV10 elastic constants in VASP, 6 runs (115 to 116 atoms): 875 to 2,299 s each on 16 vCPUs (AMD EPYC, Intel Xeon).", "HSE06 levels in VASP, 4 runs (115 to 116 atoms): 118 to 176 s each on 16 vCPUs (AMD EPYC).", "r²SCAN optical spectrum in VASP, 4 runs (115 to 116 atoms): 476 to 959 s each on 16 vCPUs (AMD EPYC).", "r²SCAN response to a field in VASP, 2 runs (115 to 116 atoms): 1,580 to 2,349 s each on 16 vCPUs (Intel Xeon).", "r²SCAN+rVV10 force constants in VASP, 2 runs (115 to 116 atoms): 585 to 823 s each on 16 vCPUs (Intel Xeon)."]}